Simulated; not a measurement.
{"step": "NHNH* → 2 NH*", "face": "Rh(111)", "about": "Part of a network of reactions for the thermal atomic layer deposition of Rh on itself. The slab was cut from the crystal at rev-vdW-DF2's lattice (a = 3.811 Å), and is 6.6 Å thick, with its lowest 50% of atoms held. In rev-vdW-DF2's tests of this slab with Cl, CO and an adatom, a finer k-mesh than the energies' moved an energy of adsorption by up to 0.01 eV (0.6%), a wider cell (where the site was the same) by 0.04 eV (2.1%), and more held layers by 0.06 eV (3.0%), where the percentages are of those energies' mean size. The clean slab has no moment in rev-vdW-DF2, but r²SCAN+rVV10 has a magnetic state that is 3 meV an atom lower, which isn't used.", "method": "Plane-wave PAW DFT in our DFT code. rev-vdW-DF2 made the structures and vibrations, from starts that learned potentials proposed, and r²SCAN+rVV10, optB88-vdW and RPBE are single points on those structures. optB88-vdW is close kin to rev-vdW-DF2, so their agreement shows little, and RPBE has no dispersion, so it binds large fragments too weakly. A star marks what is adsorbed. Each fragment is alone in its cell on a clean face, where a film that grows is crowded and rough. Energies are electronic, with no zero-point energy unless they say so. The slab is Rh64, with its lowest 32 atoms held, in a cell of 1.01 nm² by 22.5 Å, with a dipole correction. Its k-mesh is 2×2 shifted for structures and 3×3 shifted for energies, which are extrapolated from a Gaussian smearing of 0.2 eV. Each energy had a search for lower electronic states. rev-vdW-DF2's also tested for a magnet, and the other methods have spin only where it found one. Wavenumbers are with the slab held still, so by the reduced mass the stretch of a bond to one of its atoms is too low, by up to about half where that atom is much the lighter. Reactants and products are each at their lowest found, and apart, from runs that aren't among those timed here. Free molecules and solids were relaxed in rev-vdW-DF2 too, in cells and meshes of their own, and each method has one cutoff for them and the slab. Atoms count as bonded within 1.22 times the sum of their covalent radii plus 0.1 Å, and hollows of different stacking aren't told apart.", "search": "The learned potential PET-MAD began 18 scans and 40 guesses with the bonds half made, and refined the lowest, which it also tried at 24 other places. Another learned potential climbed from 32 copies of the lowest tops. DFT tried 4 of the lowest paths, and a lower one may exist. Moves between sites and conformers are taken to be faster than the step. One calculator jumped between all these structures, which is the likely cause of any warning on its trajectory's energy.", "known_errors": ["Against 15 barriers of small molecules on Ru, Rh, Ir and NiAl, derived from measurements (three are those of functionals that match molecular beams, one of them RPBE), the mean absolute error was 0.41 eV (46% of the mean size) in rev-vdW-DF2, 0.50 (55%) in r²SCAN+rVV10, 0.35 (39%) in optB88-vdW and 0.16 (18%) in RPBE. On average rev-vdW-DF2 put the 7 from the gas 0.56 eV (77%) too low, the 5 splittings on the surface 0.29 eV (31%) too low and the 3 recombinations 0.28 eV (22%) too high. In rev-vdW-DF2, 29 differences between them of over 0.2 eV (0.87 on average) were 58% off, and 86% had the right sign. So rev-vdW-DF2 missed our pass mark (0.2 eV and 25%, with differences under 50% off and 85% right in sign). RPBE met it. Trends between faces are barely tested. No measured case had a halogen, a precursor or a large ligand, or was on Mo or a silicide.", "A random 162 steps were searched again on PET-MAD alone, about three times as hard and from another seed. In rev-vdW-DF2 its top was over 0.1 eV lower (about 14% of a typical barrier) in 24, and that much higher in 11. Only 10 of the lower ones were converged saddles that lead to the products, and those were at most 0.5 eV lower.", "As a test of the program alone, VASP made r²SCAN+rVV10 single points on the same structures for 1099 steps of smaller fragments without spin. Its barriers differed from our DFT code's by a mean 0.004 eV (0.6% of their mean size), and by at most 0.03."], "outcome": "The top is a saddle that was converged on DFT's forces, with a negative curvature along its mode. DFT relaxations from its two sides gave the structures before and after it. Those could stop at 0.05 eV/Å, so either may be a shelf and no true minimum.", "top_above_the_reactants_eV": {"rev-vdW-DF2": 0.78, "r²SCAN+rVV10": 0.79, "optB88-vdW": 0.8, "RPBE": 0.89, "range": "0.11 eV, 13% of their mean size (0.02 eV without RPBE)"}, "top_above_the_free_molecule_eV": {"rev-vdW-DF2": -1.23, "r²SCAN+rVV10": -1.47, "optB88-vdW": -1.13, "RPBE": -0.19, "range": "1.28 eV, 127% of their mean size (0.34 eV without RPBE)", "signs": "agree"}, "reaction_energy_eV": {"rev-vdW-DF2": -1.73, "r²SCAN+rVV10": -1.88, "optB88-vdW": -1.72, "RPBE": -1.64, "range": "0.24 eV, 14% of their mean size (0.16 eV without RPBE)", "signs": "agree"}, "rates": {"about": "By transition-state theory, at kT/h over the highest in free energy of the top and the two sides, with no tunnelling, diffusion or count of equivalent paths. Where two fragments meet, a constant is per site, and is to be multiplied by both coverages. The adsorbate's atoms vibrate harmonically on a rigid slab, with imaginary modes and those under 50 cm⁻¹ raised to that, which understates the entropy of what is loosely bound.", "°C": [200, 300, 400], "forward": {"rev-vdW-DF2_zero_point_change_to_the_top_eV": -0.08, "rev-vdW-DF2_prefactor_over_the_top_at_300_°C_per_s": "5.4e+12", "log10_rate_constant_per_s": {"rev-vdW-DF2": [5.2, 6.6, 7.6], "r²SCAN+rVV10": [5.1, 6.5, 7.4], "optB88-vdW": [5.0, 6.4, 7.4], "RPBE": [4.0, 5.6, 6.7], "range": [1.2, 1.0, 0.9], "range_without_RPBE": [0.2, 0.2, 0.2]}}, "backward": {"rev-vdW-DF2_zero_point_change_to_the_top_eV": -0.05, "rev-vdW-DF2_prefactor_over_the_top_at_300_°C_per_s": "1.7e+13", "log10_rate_constant_per_s": {"rev-vdW-DF2": [-13.1, -8.4, -5.2], "r²SCAN+rVV10": [-14.8, -9.8, -6.4], "optB88-vdW": [-13.2, -8.5, -5.2], "RPBE": [-13.3, -8.6, -5.3], "range": [1.7, 1.4, 1.2], "range_without_RPBE": [1.7, 1.4, 1.2]}}, "from_the_gas": {"about": "Of an ideal gas that is trapped at every collision, and then either leaves or takes this step, on 15 sites a nm².", "collisions_per_site_and_s_at_10_Pa": [15000.0, 13000.0, 12000.0], "log10_chance_per_collision": {"rev-vdW-DF2": [0.0, 0.0, 0.0], "r²SCAN+rVV10": [0.0, 0.0, 0.0], "optB88-vdW": [0.0, 0.0, 0.0], "RPBE": [-2.2, -2.5, -2.7], "range": [2.2, 2.5, 2.7], "range_without_RPBE": [0.0, 0.0, 0.0]}}}, "in_rev-vdW-DF2": {"apart": {"NHNH*": "N to 1 Rh; N to 2 Rh", "NH*": "N to 3 Rh"}, "along_the_path": {"before": {"eV_against_the_top_on_the_structures_mesh": -0.72, "parting_N1–N3_Å": 1.37, "bonded": "N to 2 Rh (×2)"}, "top": {"eV_against_the_top_on_the_structures_mesh": 0.0, "parting_N1–N3_Å": 1.83, "bonded": "N to 2 Rh (×2)"}, "after": {"eV_against_the_top_on_the_structures_mesh": -2.3, "parting_N1–N3_Å": 2.94, "bonded": "N to 3 Rh (×2)"}}, "at_the_top": {"bonds_to_the_slab_Å": {"N1–Rh(s)": [1.96, 2.02], "N3–Rh(s)": [1.96, 2.02]}, "own_bonds_Å": {"N1–H2": 1.03, "N1–N3": 1.83, "N3–H4": 1.03}, "bader_charge_e": -0.69, "bader_charges_e": {"N1": -0.74, "H2": 0.4, "N3": -0.74, "H4": 0.4}, "work_function_eV": {"clean": 5.43, "with_it": 4.72}, "d_band_centre_of_the_bonded_atoms_when_clean_eV": -1.77, "largest_move_of_a_slab_atom_Å": 0.15, "wavenumbers_cm-1": "584i 171 374 411 495 519 540 610 835 847 3355 3356", "structure_Å": "N1 0.00 0.00 1.47; H2 -0.35 0.13 2.42; N3 0.93 -1.58 1.47; H4 0.85 -1.96 2.43; Rh(s) 0.91 1.03 0.07; Rh(s) -0.55 -1.39 0.11; Rh(s) 2.28 -1.35 0.08"}}, "notes": ["No barrier was sought between the gas and its adsorbed state."], "run_times": ["a search for a fragment's poses with the learned potential PET-MAD (68 atoms): 96 s on 16 vCPUs (AMD EPYC).", "a search for a step's saddles with the learned potential PET-MAD (68 atoms): 601 s on 16 vCPUs (AMD EPYC).", "rev-vdW-DF2 search for a saddle and its ends in our DFT code, with the learned potential PET-MAD choosing the steps, 2 runs (68 atoms): 299 to 767 s each on 16 vCPUs (AMD EPYC).", "rev-vdW-DF2 relaxation of a slab in our DFT code (64 atoms): 27 s on 16 vCPUs (AMD EPYC).", "rev-vdW-DF2 single point on a slab in our DFT code, with a search for lower electronic states, 3 runs (64 to 68 atoms): 21 to 255 s each on 16 vCPUs (AMD EPYC).", "r²SCAN+rVV10 single point on a slab in our DFT code, with a search for lower electronic states, 2 runs (64 to 68 atoms): 103 to 178 s each on 16 vCPUs (AMD EPYC).", "optB88-vdW single point on a slab in our DFT code, with a search for lower electronic states, 2 runs (64 to 68 atoms): 43 to 60 s each on 16 vCPUs (AMD EPYC).", "RPBE single point on a slab in our DFT code, with a search for lower electronic states, 2 runs (64 to 68 atoms): 26 to 46 s each on 16 vCPUs (AMD EPYC).", "searches for saddles and their ends with a learned potential, and not DFT (68 atoms): 7 s on one shared H100.", "rev-vdW-DF2 force constants of an adsorbate by finite differences in our DFT code (68 atoms): 463 s on 16 vCPUs (AMD EPYC)."]}